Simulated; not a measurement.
{"formula": "NaCl", "space_group": "Fm-3m", "property": "sound speeds, the Debye temperature, and rough estimates of the thermal conductivity", "method": {"name": "Christoffel's equation for sound, starting from the crystal as relaxed in vdW-DF3-opt2", "program": "VASP 6.6.1", "run_in": "vdW-DF3-opt2", "by_quantity": ["Debye temperature, longitudinal speed of sound, transverse speed of sound: vdW-DF3-opt2, from the elastic constants"], "in_general": "The elastic constants, from strained cells in the ground state's own method, give the speeds and the Debye temperature. Cahill's model gives the conductivity of a glass, and Slack's formula a rough one for the crystal, with no scattering calculated and the anharmonicity guessed from Poisson's ratio. In our test on 51 measured crystals, with r²SCAN's elastic constants, Slack's was typically off by a factor of 2.6, either way. The ground state's own program gives the stresses. Our own scripts fit the elastic constants to them, and apply the published formulas."}, "values": {"longitudinal_sound_speed_of_a_polycrystal_in_km/s": 4.74, "shear_sound_speed_of_a_polycrystal_in_km/s": 2.75, "Debye_mean_of_the_sound_speeds_in_km/s": 3.02, "highest_sound_speed_in_any_direction_in_km/s": 5.22, "lowest_sound_speed_in_any_direction_in_km/s": 2.41, "acoustic_impedance_of_a_polycrystal_in_MRayl": 10.5, "Debye_temperature_from_the_elastic_constants_in_K": 322, "least_lattice_thermal_conductivity_at_300_K_by_Cahill's_model_in_W/(m_K)": 0.68, "lattice_thermal_conductivity_at_300_K_by_Slack's_formula_in_W/(m_K)": 8.3}, "structure": {"cell": {"a": 5.592}, "sites": [["Na", "4a", 0, 0, 0], ["Cl", "4b", 0.5, 0.5, 0.5]], "relaxed_in": "vdW-DF3-opt2", "starting_structure": "a measured one from the Crystallography Open Database"}, "notes_on_the_results": {"notes": ["Sound, from the elastic constants by VASP's vdW-DF3-opt2: in a polycrystal 4.74 km/s lengthwise and 2.75 in shear, from a bulk modulus of 27.5 GPa, a shear modulus of 16.8 GPa and a density of 2.22 g/cm³. Its acoustic impedance is 10.5 MRayl.", "The three waves' speeds in km/s are 5.22, 2.41 and 2.41 along a. Over all directions they range from 2.41 to 5.22.", "Debye temperature: 322 K, from a mean speed of 3.02 km/s, which is over the single crystal's directions and weights the slowest waves most.", "Cahill's model gives 0.68 W/(m K) at 300 K for the conductivity that its lattice would have as a glass, which is roughly the least that it could have.", "Slack's formula gives 8.3 W/(m K) at 300 K, for 2 atoms in the primitive cell and a Grüneisen parameter of 1.48, which is only guessed from Poisson's ratio, 0.25. No scattering of phonons was calculated."]}, "run_times": {"this_calculation": ["The learned potential PET-OMat, finite-difference Hessian to precondition DFT's relaxation, 2 runs (2 atoms): 1 s each on 4 vCPUs (AMD EPYC).", "VASP, vdW-DF3-opt2 relaxation in a fixed cell for the elastic constants, 2 runs (2 atoms, 432 k-points, 1 step): 17 to 18 s each on 16 vCPUs (AMD EPYC).", "Together these used 9.5 vCPU-minutes."]}}